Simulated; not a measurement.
{"formula": "YCu2", "space_group": "Imma", "property": "the elastic constants, and the bulk, shear and Young's moduli", "method": {"name": "small strains, starting from the crystal as relaxed in LAK", "program": "VASP 6.6.1", "run_in": "LAK", "as_run": ["VASP strained the relaxed crystal, in LAK."], "in_general": "The cell is strained slightly along each independent direction, its atoms are relaxed, and the elastic constants are read from the stresses, in the ground state's own method and magnetic order. The moduli are Hill's means for a dense polycrystal at 0 K. They say how a perfect crystal gives at first, and nothing of when it yields or breaks. Our DFT code, VASP or ABINIT gives the forces and stresses, and our own scripts fit the constants to them. Outside our DFT code they also relax the atoms, and they correct VASP's stress for its cutoff."}, "notes": ["VASP strained the relaxed crystal, in LAK."], "values": {"bulk_modulus_in_GPa": 78, "shear_modulus_in_GPa": 17, "Young's_modulus_in_GPa": 47}, "structure": {"cell": {"a": 4.399, "b": 6.977, "c": 7.3}, "sites": [["Y", "4e", 0, 0.25, 0.0451], ["Cu", "8h", 0, 0.0537, 0.6658]], "relaxed_in": "LAK", "starting_structure": "a measured one from the Crystallography Open Database"}, "notes_on_the_results": {"notes": ["Elastic constants in GPa (atoms relaxed under strains of about 2%, x along a and y in the plane of a and b): C₁₁ = 117, C₁₂ = 56.7, C₁₃ = 82.0, C₂₂ = 98.7, C₂₃ = 55.5, C₃₃ = 108, C₄₄ = 13.8, C₅₅ = 25.2, C₆₆ = 9.1.", "A polycrystal, by Hill's mean: bulk modulus 78.0 GPa, shear modulus 16.8 GPa, Young's modulus 47.1 GPa, Poisson's ratio 0.40."]}, "run_times": {"this_calculation": ["The learned potential PET-OMat, finite-difference Hessian to precondition DFT's relaxation, 6 runs (6 atoms): 11 to 12 s each on 4 vCPUs (AMD EPYC), summing to 67 s.", "VASP, LAK relaxation in a fixed cell for the elastic constants, 6 runs (6 atoms, 16×16×16 k-mesh): from 29 min (4 steps) to 59 min (5 steps) on 32 vCPUs, summing to 4.4 h.", "Together these used 141 vCPU-hours."]}}